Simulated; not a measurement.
{"formula": "AgGaS2", "space_group": "I-42d", "property": "the elastic constants, and the bulk, shear and Young's moduli", "method": {"name": "small strains, starting from the crystal as relaxed in PBE", "program": "our DFT code", "run_in": "PBE", "as_run": ["Our DFT code strained the relaxed crystal, in PBE."], "in_general": "The cell is strained slightly along each independent direction, its atoms are relaxed, and the elastic constants are read from the stresses, in the ground state's own method and magnetic order. The moduli are Hill's means for a dense polycrystal at 0 K. They say how a perfect crystal gives at first, and nothing of when it yields or breaks. Our DFT code, VASP or ABINIT gives the forces and stresses, and our own scripts fit the constants to them. Outside our DFT code they also relax the atoms, and they correct VASP's stress for its cutoff."}, "notes": ["Our DFT code strained the relaxed crystal, in PBE."], "structure": {"cell": {"a": 5.774, "c": 10.621}, "sites": [["Ag", "4a", 0, 0, 0], ["Ga", "4b", 0, 0, 0.5], ["S", "8d", 0.2862, 0.25, 0.125]], "relaxed_in": "PBE", "starting_structure": "a measured one from the Crystallography Open Database"}, "values": {"bulk_modulus_in_GPa": 61, "shear_modulus_in_GPa": 21, "Young's_modulus_in_GPa": 57}, "notes_on_the_results": {"notes": ["Elastic constants in GPa (atoms relaxed under strains of about 1%, x along a and y in the plane of a and b): C₁₁ = 81.2, C₁₂ = 52.1, C₁₃ = 51.4, C₃₃ = 73.8, C₄₄ = 26.8, C₆₆ = 32.5.", "A polycrystal, by Hill's mean: bulk modulus 60.6 GPa, shear modulus 21.2 GPa, Young's modulus 56.9 GPa, Poisson's ratio 0.34."]}, "run_times": {"this_calculation": ["Our DFT code, PBE relaxation in a fixed cell for the elastic constants, 2 runs (8 atoms, 288 k-points): 67 s (6 steps) and 73 s (7 steps) on 16 vCPUs (Intel Xeon).", "Our DFT code, PBE relaxation in a fixed cell for the elastic constants, 3 runs (8 atoms, 288 k-points): from 21 s (1 step) to 36 s (5 steps) on 4 vCPUs, summing to 92 s.", "Our DFT code, PBE single point for the elastic constants (8 atoms, 288 k-points): 4 s on 4 vCPUs (AMD EPYC).", "Together these used 44 vCPU-minutes."]}}